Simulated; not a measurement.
{"formula": "Ba6In2O", "space_group": "Fm-3m", "property": "magnetic ground state among collinear orders", "method": {"name": "r²SCAN", "program": "dft", "known_error": "On metals with no moment on V to Ni or in an f shell in our tests, it told rightly whether a magnet has a net moment or is an antiferromagnet in 4 of 7, gave moments to 7 of 18 that have no magnetic order, and made weak magnets' moments several times too large. Its competing phases and elements may have used any of our builds. Put on one zero, their energies agreed within 0.13 meV per atom in nine of ten, but about one magnetic run in fifty ended in another state."}, "notes": ["The moments are spins alone, and a site's is that within a sphere whose radius is about 0.4 of its atom's shortest bond.", "The polarisation is averaged over about 0.1 eV.", "r²SCAN can give a metal moments that are too large, or that the real one lacks, and can choose the wrong order."], "caution": "Some of these results are doubtful; see the notes after them.", "values": {"magnetic_order": "ferromagnetic", "kind_of_order_is_decided_in_this_method": false, "net_moment_μB_per_formula_unit": 0.46, "magnetisation_T": 0.015, "site_moments_μB": {"In": -0.1, "O": 0.03}, "spin_polarisation_at_fermi_level_percent": 34, "list_of_orders": [{"order": "parallel spins", "energy_meV_per_magnetic_atom": 0}, {"order": "no moments", "energy_meV_per_magnetic_atom": 164}]}, "structure": {"cell": {"a": 11.235}, "sites": [["Ba", "24e", 0.24, 0, 0], ["In", "8c", 0.25, 0.25, 0.25], ["O", "4a", 0, 0, 0]], "relaxed_in": "r²SCAN", "starting_structure": "a calculated one from the Alexandria database"}, "ground_state": {"method": "r²SCAN", "program": "dft", "energy_above_hull_meV_per_atom": 57}, "notes_on_the_results": {"notes": ["By their coarse meshes of k-points, the list's energies can be several meV off.", "Another structure of this formula, one from Alexandria in space group P2_1/c, lies 32 meV per atom below the crystal.", "The magnetic order is undecided, since no order with opposed spins was tried. The values are for parallel spins.", "This is the lowest state found from two collinear starts. The list's distances and energies, per In, are from rougher runs with fewer k-points, on the structure relaxed from parallel spins. With the two compared states relaxed and with the full k-points, the best other state lies 159 meV per In higher."]}}